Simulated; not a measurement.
{"formula": "Hf2Rh4Pd2B", "space_group": "I4/mmm", "property": "relaxed structure and formation energy", "method": {"name": "r²SCAN", "program": "dft", "known_error": "On alloys and other crystals with few anions or none in our tests, it missed measured formation enthalpies by 0.05 eV per atom and volumes by 1.5% on average. Its competing phases and elements may have used any of our builds. Put on one zero, their energies agreed within 0.13 meV per atom in nine of ten, but about one magnetic run in fifty ended in another state."}, "notes": ["A learned potential took the relaxation's first steps, and DFT finished it. No distortion of lower symmetry was looked for, except any that an order of spins or orbitals brings, so the crystal may be unstable against one.", "The values with spin–orbit coupling rest on a further run, with no atom moved. All the others leave it out.", "The hull is built from a list of measured and predicted phases of these elements, in the same method. Most of those were relaxed by a learned potential and then loosely by DFT, which in a few left the potential's cell as it was.", "In our tests the cohesive energies of 22 transition metals missed by 0.4 eV per atom on average, and a compound carries its elements' errors in proportion.", "The states at the Fermi level are averaged over about 0.1 eV.", "Our list of phases has no other structure of this formula, so none was compared."], "structure": {"cell": {"a": 5.716, "c": 7.94}, "sites": [["Hf", "4d", 0, 0.5, 0.25], ["Pd", "4e", 0, 0, 0.261], ["Rh", "8h", 0.2537, 0.2537, 0], ["B", "2a", 0, 0, 0]], "relaxed_in": "r²SCAN", "before_relaxation": {"source": "a guess, made by putting other elements into a known structure and scaling its cell", "space_group": "I4/mmm", "cell": {"a": 5.831, "c": 7.833}, "sites": [["Hf", "4d", 0, 0.5, 0.25], ["Pd", "4e", 0, 0, 0.2584], ["Rh", "8h", 0.2565, 0.2565, 0], ["B", "2a", 0, 0, 0]]}}, "values": {"formation_energy_eV_per_atom": -0.873, "energy_above_hull_meV_per_atom": 12, "cohesive_energy_eV_per_atom": 6.3, "band_gap_eV": 0.0, "states_at_fermi_level_per_eV_per_atom": 0.52, "unenhanced_sommerfeld_coefficient_mJ_per_K2_per_mol_of_atoms": 1.23, "density_g_per_cm3": 12.7, "volume_Å3_per_atom": 14.41, "magnetic_order": "none", "formation_energy_with_spin_orbit_eV_per_atom": -0.871, "band_gap_with_spin_orbit_eV": 0.0, "states_at_fermi_level_with_spin_orbit_per_eV_per_atom": 0.52, "dimensions_of_bonding": 3, "is_polar": false, "nearest_neighbours_Å": {"Rh–B": 2.05, "Pd–B": 2.07, "Hf–Rh": 2.83}, "neighbours": {"Hf": "8 Rh at 2.83 Å and 4 Pd at 2.86 Å [cuboctahedron]", "Pd": "1 B at 2.07 Å, 8 Rh (4 at 2.75 and 4 at 2.92 Å) and 4 Hf at 2.86 Å", "Rh": "1 B at 2.05 Å, 4 Pd (2 at 2.75 and 2 at 2.92 Å), 4 Rh (2 at 2.82 and 2 at 2.90 Å) and 4 Hf at 2.83 Å", "B": "4 Rh at 2.05 Å and 2 Pd at 2.07 Å [BRh₄Pd₂ octahedron]"}, "shortest_distances_of_other_pairs_Å": {"Pd–Pd": 3.8, "Hf–Hf": 3.97}, "lowest_mixture_of_other_formulas": [{"formula": "Hf2Rh6B", "space_group": "Fm-3m", "share_of_atoms": 0.63, "formation_energy_eV_per_atom": -0.913, "structure_is_by_analogy": true}, {"formula": "HfPd3", "space_group": "P6_3/mmc", "share_of_atoms": 0.296, "formation_energy_eV_per_atom": -0.881, "structure_is_from": "the Materials Project"}, {"formula": "RhB", "space_group": "P6_3/mmc", "share_of_atoms": 0.049, "formation_energy_eV_per_atom": -0.435, "structure_is_from": "the Materials Project"}, {"formula": "HfB2", "space_group": "P6/mmm", "share_of_atoms": 0.025, "formation_energy_eV_per_atom": -1.07, "structure_is_from": "the Materials Project"}], "energy_above_that_mixture_meV_per_atom": 12}, "notes_on_the_results": {"notes": ["The formation energy is relative to hcp Hf, fcc Rh, fcc Pd (ferromagnetic in r²SCAN, unlike the real metal; the moments lower that metal by about 10 meV per Pd atom) and α-rhombohedral B.", "No lower state came from starting with parallel spins."]}, "run_times": {"relaxation_and_ground_state": ["The learned potential PET-MAD, first guess at the structure, which DFT may not use (9 atoms): 15 s on 4 vCPUs (AMD EPYC).", "r²SCAN single point, 5 runs (9 atoms): from 8 s (75 k-points, spin-polarised) to 19 s (9×9×9 k-mesh) on 4 vCPUs (AMD EPYC), summing to 64 s.", "r²SCAN relaxation (9 atoms, 7×7×7 k-mesh, 5 steps): 18 s on 4 vCPUs (AMD EPYC).", "r²SCAN single point with band energies (9 atoms, 7×7×7 k-mesh, bands at 150 k-points): 24 s on 4 vCPUs (AMD EPYC).", "r²SCAN single point with density of states (9 atoms, 5×5×5 k-mesh, 10×10×10 k-mesh for the density of states): 11 s on 4 vCPUs (AMD EPYC).", "r²SCAN+SOC single point with density of states (9 atoms, 5×5×5 k-mesh, 10×10×10 k-mesh for the density of states): 19 s on 16 vCPUs (AMD EPYC).", "Together these used 14 vCPU-minutes."]}}